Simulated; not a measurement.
{"material": "amorphous SiO₂/largely crystalline HfO₂ with an oxide layer of 75% Y and 25% Sr", "family": "dipole layers between amorphous silica and largely crystalline hafnia", "design": {"dopant": "Sr", "codopant": "Y", "share": 75}, "added_cations_1e14_per_cm2": {"Sr": 1.81, "Y": 5.44}, "method": "Learned potentials made this structure. NEP89 quenched the two films, and PET-MAD relaxed them, and then, with every mass set to 25 u, melted the middle of the stack at 5000 K, held it at 3200 K for 4.5 ps, cooled it to 1400 K in 9 ps and then to 100 K, and relaxed it. r²SCAN at 500 eV (PAW, Γ point, dipole correction) then relaxed it for up to 12 steps, towards 0.12 eV/Å. Atoms tagged 0 stayed where the potentials put them, and those tagged 2 moved as one body. The undoped stacks' and crystalline oxides' values were calculated beforehand in the DFT code, with the same PAW files. A threshold shift is the vacuum step of a blank, which is the same stack with a layer of HfO₂, less this stack's.", "check_against_measurements": "This method missed its check: for six elements, differences between mean shifts were 0.32 V off, where 0.25 was allowed and predicting no change gives 0.44. That supports a large change's direction, and not its size. The other quantities are unchecked. Measured with Sr alone, in other stacks: the most negative of five caps of unknown dose (Kirsch et al., Applied Physics Letters, 2008), whose shifts were 0.25 to 0.6 V in size (Sivasubramani et al., VLSI Symposium 2007). Measured with Y alone, in other stacks: −0.14 V for 0.1 nm of its oxide, and −0.22 V for 0.7 nm (Zheng et al., IEEE Transactions on Electron Devices, 2022).", "limits": "There is no silicon channel, gate metal or fixed charge, and the layer was put at the interface by hand. The potentials have no explicit long-range electrostatics. PET-MAD's energies favour large dipoles more than r²SCAN's do, so it probably exaggerates differences between layers. The slab's free faces can set its gap. The melt's height is fixed by an assumed volume for each oxide, which the added thickness mostly repeats.", "note": "This is one small glass. Its step scatters from glass to glass by 0.6 to 1.2 V, depending on the layer, so only the mean of many is a prediction. A state's shares are as the DFT code divides it among the atoms, and another division would give other shares.", "zero_of_the_shifts": "The blank only adds HfO₂ to HfO₂, which should shift nothing, yet its vacuum step lies 0.26 ± 0.05 V from that of the stack with no layer, for an unknown cause. So the zero of these shifts is unsure by about that much, and those from the blank were mostly more negative than the measured ones.", "threshold_shift_of_all_cells_V": {"mean": -0.587, "standard_error": 0.08, "cells": 128, "mean_from_the_stack_with_no_layer": -0.322}, "r2SCAN": {"vacuum_step_hafnia_less_silica_eV": 0.374, "slab_gap_eV": 3.72, "highest_filled_state_shares": {"O": 0.93, "Si": 0.0, "Hf": 0.06, "Y": 0.0, "Sr": 0.0}, "lowest_empty_state_shares": {"O": 0.66, "Si": 0.15, "Hf": 0.08, "Y": 0.09, "Sr": 0.02}, "threshold_shift_V": -2.049, "largest_force_left_eV_per_angstrom": 0.115, "dopants": {"Sr": {"effective_coordination_number": 5.02, "oxygen_bond_angstrom": 2.513, "share_of_its_oxygens_on_Si": 0.33, "share_of_its_oxygens_on_Hf": 0.67}, "Y": {"effective_coordination_number": 5.18, "oxygen_bond_angstrom": 2.241, "share_of_its_oxygens_on_Si": 0.5, "share_of_its_oxygens_on_Hf": 0.58}}, "Si_O_Si_bridges": 42, "oxygens_on_one_Si": 12, "O_O_bonds": 0}, "structure_from_the_learned_potentials": {"cell_angstrom": [10.5, 10.5, 29.0], "elements": "O O O Si O O O Si Si Si O O O O Si O O O O O O O O O O Si Si O O O Si Si O Si O O Si O O O Si Si Si O Si O O Si O O O O O O O O Si O Si O O Si Si O Si O Si Si O Si O O O Hf O O Hf O O Hf O O O Hf O O Hf Hf Hf O O Hf Hf O O O Hf Hf O O O O O O O Hf O Hf Hf Hf O O O O O O O Hf O O Hf O O Hf O Hf O O O Hf Hf O Hf O O O O O O O O Hf Hf O O Y O O Y O O Y Y O O O Sr O Y Y O O Sr", "tags": "1001110110101101100000101001101011100010000010100111001000101100001101112212211111121222211122112122221221111212122211112211211111112121122221211111111111111111111", "positions_angstrom": [[7.738, 9.228, 12.248], [8.244, 7.063, 5.111], [1.873, 1.411, 6.93], [5.872, 2.692, 11.626], [0.886, 6.995, 12.368], [2.394, 6.388, 10.191], [1.326, 9.439, 7.199], [7.565, 6.469, 10.688], [10.105, 2.874, 9.489], [7.905, 9.722, 8.406], [7.274, 1.978, 11.996], [9.821, 8.393, 6.389], [9.021, 7.11, 10.946], [4.726, 1.541, 11.669], [4.308, 3.884, 6.319], [2.046, 1.797, 11.192], [5.879, 3.206, 10.055], [9.495, 9.501, 8.736], [7.973, 9.884, 5.195], [5.726, 4.216, 5.596], [7.394, 2.097, 5.463], [3.8, 10.243, 7.424], [1.594, 4.544, 11.923], [7.485, 3.846, 7.512], [7.348, 5.914, 9.193], [7.238, 3.66, 5.899], [0.405, 1.994, 6.679], [1.074, 3.518, 9.626], [7.478, 5.371, 11.887], [1.698, 5.361, 7.666], [4.42, 0.24, 12.587], [2.68, 9.256, 8.047], [3.528, 3.918, 10.418], [2.043, 0.141, 10.943], [9.583, 2.041, 10.741], [7.784, 0.582, 7.525], [1.443, 4.853, 6.135], [3.001, 4.612, 5.625], [5.425, 3.74, 12.792], [8.394, 4.509, 5.121], [8.338, 4.94, 8.37], [3.43, 1.327, 7.32], [1.965, 6.646, 8.605], [0.536, 7.417, 8.662], [6.584, 9.054, 11.183], [4.382, 4.26, 7.923], [9.218, 4.242, 9.512], [0.031, 8.687, 7.792], [7.431, 8.528, 7.368], [2.625, 9.885, 9.595], [2.868, 10.285, 12.338], [5.224, 9.534, 11.868], [0.649, 3.451, 6.042], [0.347, 5.81, 5.332], [6.994, 9.699, 9.737], [4.195, 2.248, 6.232], [9.213, 5.822, 5.647], [9.158, 5.789, 7.274], [2.116, 6.152, 11.782], [9.852, 1.128, 5.799], [3.338, 6.362, 12.925], [2.09, 3.357, 10.845], [8.248, 0.815, 5.971], [3.086, 7.684, 7.986], [8.273, 8.459, 5.952], [10.147, 2.132, 8.075], [2.972, 6.526, 14.602], [4.47, 3.313, 9.242], [3.798, 1.894, 8.792], [8.898, 2.015, 12.254], [0.567, 10.142, 11.018], [6.281, 7.435, 11.011], [9.185, 0.828, 21.614], [5.261, 9.664, 22.314], [6.222, 7.612, 14.758], [3.987, 2.522, 23.512], [5.46, 5.985, 22.002], [0.272, 2.476, 19.903], [9.603, 7.722, 21.187], [1.789, 4.258, 19.614], [2.901, 0.8, 17.459], [7.477, 6.648, 17.64], [2.548, 7.995, 15.12], [2.881, 7.548, 23.258], [0.096, 0.571, 17.178], [1.093, 4.198, 21.819], [5.354, 2.452, 21.972], [7.815, 0.785, 23.15], [0.423, 6.194, 21.802], [9.511, 6.068, 14.361], [8.355, 1.514, 18.833], [6.766, 0.355, 19.498], [2.641, 4.201, 23.121], [3.442, 9.502, 23.707], [8.889, 3.585, 21.312], [7.337, 6.676, 20.96], [0.022, 2.396, 22.079], [3.422, 7.041, 19.436], [6.06, 7.933, 22.803], [6.909, 5.772, 23.499], [3.847, 4.105, 21.476], [6.375, 4.17, 21.595], [4.499, 3.416, 16.98], [8.775, 9.306, 23.112], [1.186, 8.143, 22.349], [2.604, 4.148, 16.409], [8.542, 3.7, 17.413], [6.693, 7.525, 19.287], [9.126, 3.56, 19.316], [8.036, 7.407, 22.673], [2.739, 8.689, 18.628], [9.183, 2.455, 23.631], [5.018, 7.614, 17.668], [1.51, 2.531, 23.684], [1.611, 5.956, 23.563], [1.165, 0.539, 22.143], [8.052, 9.169, 19.171], [9.619, 9.374, 17.924], [10.399, 5.046, 19.54], [5.199, 6.237, 19.864], [10.272, 9.635, 21.55], [3.914, 7.575, 21.6], [10.378, 7.818, 17.0], [4.36, 2.015, 18.375], [6.198, 10.342, 23.889], [6.054, 6.467, 16.309], [5.758, 9.178, 20.237], [2.809, 2.376, 19.574], [0.308, 10.056, 19.569], [0.335, 7.394, 15.179], [8.664, 1.631, 16.761], [1.677, 5.63, 15.093], [7.947, 4.098, 22.997], [6.571, 4.868, 15.051], [6.478, 0.724, 21.585], [2.016, 6.145, 20.505], [7.164, 2.019, 15.47], [6.708, 2.537, 23.48], [9.339, 5.831, 23.009], [3.864, 0.726, 21.636], [4.066, 5.813, 23.521], [1.308, 1.156, 18.666], [2.74, 0.921, 23.282], [5.718, 2.175, 19.79], [4.856, 0.529, 14.112], [5.812, 5.92, 13.219], [9.239, 3.427, 12.998], [4.189, 5.755, 15.316], [3.842, 9.35, 17.041], [1.366, 3.264, 17.665], [8.298, 10.118, 16.611], [9.749, 5.394, 12.275], [8.669, 4.174, 15.217], [5.463, 0.309, 17.932], [2.85, 5.391, 18.231], [9.923, 2.474, 15.501], [0.976, 1.036, 14.575], [10.388, 9.021, 14.275], [9.874, 8.956, 12.165], [5.175, 2.775, 14.875], [9.399, 0.747, 13.07], [2.882, 2.88, 14.953], [7.251, 10.057, 14.46]]}, "structure_after_r2SCAN": {"cell_angstrom": [10.5, 10.5, 29.0], "elements": "O O O Si O O O Si Si Si O O O O Si O O O O O O O O O O Si Si O O O Si Si O Si O O Si O O O Si Si Si O Si O O Si O O O O O O O O Si O Si O O Si Si O Si O Si Si O Si O O O Hf O O Hf O O Hf O O O Hf O O Hf Hf Hf O O Hf Hf O O O Hf Hf O O O O O O O Hf O Hf Hf Hf O O O O O O O Hf O O Hf O O Hf O Hf O O O Hf Hf O Hf O O O O O O O O Hf Hf O O Y O O Y O O Y Y O O O Sr O Y Y O O Sr", "tags": "1001110110101101100000101001101011100010000010100111001000101100001101112212211111121222211122112122221221111212122211112211211111112121122221211111111111111111111", "positions_angstrom": [[7.675, 9.126, 12.235], [8.244, 7.063, 5.111], [1.873, 1.411, 6.93], [5.926, 2.432, 11.484], [0.888, 6.809, 12.399], [2.376, 6.316, 10.17], [1.326, 9.439, 7.199], [7.58, 6.385, 10.664], [10.152, 2.882, 9.473], [7.905, 9.722, 8.406], [7.336, 1.731, 11.818], [9.821, 8.393, 6.389], [9.023, 7.014, 10.97], [4.771, 1.288, 11.456], [4.308, 3.884, 6.319], [2.023, 1.7, 11.136], [5.922, 3.086, 9.963], [9.495, 9.501, 8.736], [7.973, 9.884, 5.195], [5.726, 4.216, 5.596], [7.394, 2.097, 5.463], [3.8, 10.243, 7.424], [1.548, 4.4, 11.856], [7.485, 3.846, 7.512], [7.34, 5.912, 9.145], [7.238, 3.66, 5.899], [0.405, 1.994, 6.679], [1.155, 3.458, 9.532], [7.477, 5.19, 11.754], [1.698, 5.361, 7.666], [4.368, 0.057, 12.436], [2.68, 9.256, 8.047], [3.566, 3.853, 10.439], [1.973, 0.054, 10.897], [9.673, 2.046, 10.727], [7.784, 0.582, 7.525], [1.443, 4.853, 6.135], [3.001, 4.612, 5.625], [5.449, 3.434, 12.656], [8.394, 4.509, 5.121], [8.338, 4.94, 8.37], [3.43, 1.327, 7.32], [1.965, 6.646, 8.605], [0.536, 7.417, 8.662], [6.55, 8.931, 11.142], [4.382, 4.26, 7.923], [9.268, 4.255, 9.491], [0.031, 8.687, 7.792], [7.431, 8.528, 7.368], [2.643, 9.857, 9.574], [2.796, 10.16, 12.269], [5.125, 9.302, 11.762], [0.649, 3.451, 6.042], [0.347, 5.81, 5.332], [6.979, 9.64, 9.724], [4.195, 2.248, 6.232], [9.213, 5.822, 5.647], [9.158, 5.789, 7.274], [2.098, 5.995, 11.744], [9.852, 1.128, 5.799], [3.362, 6.076, 12.835], [2.116, 3.252, 10.794], [8.248, 0.815, 5.971], [3.086, 7.684, 7.986], [8.273, 8.459, 5.952], [10.147, 2.132, 8.075], [3.01, 6.066, 14.514], [4.491, 3.292, 9.228], [3.798, 1.894, 8.792], [8.936, 1.846, 12.209], [0.527, 9.984, 10.9], [6.285, 7.315, 10.966], [9.138, 0.045, 21.388], [5.214, 8.882, 22.088], [6.118, 7.195, 14.623], [3.94, 1.739, 23.286], [5.413, 5.202, 21.776], [0.257, 1.729, 19.656], [9.551, 6.953, 20.951], [1.801, 3.536, 19.422], [2.832, 0.146, 17.136], [7.525, 6.093, 17.399], [2.668, 7.542, 15.069], [2.834, 6.764, 23.032], [0.026, 0.033, 17.03], [1.046, 3.415, 21.593], [5.307, 1.669, 21.746], [7.767, 0.002, 22.924], [0.376, 5.411, 21.576], [9.5, 5.809, 14.284], [8.273, 0.834, 18.604], [6.696, -0.349, 19.266], [2.593, 3.418, 22.895], [3.394, 8.719, 23.481], [8.853, 2.801, 21.1], [7.302, 5.893, 20.729], [-0.025, 1.613, 21.853], [3.402, 6.382, 19.29], [6.013, 7.15, 22.577], [6.862, 4.99, 23.273], [3.8, 3.322, 21.25], [6.328, 3.388, 21.369], [4.469, 2.851, 16.827], [8.728, 8.523, 22.886], [1.139, 7.36, 22.123], [2.589, 3.66, 16.268], [8.433, 3.113, 17.298], [6.668, 6.818, 19.114], [9.111, 2.84, 19.15], [7.988, 6.624, 22.447], [2.723, 8.083, 18.532], [9.136, 1.672, 23.405], [4.989, 6.953, 17.534], [1.462, 1.748, 23.458], [1.564, 5.173, 23.337], [1.118, -0.244, 21.917], [7.996, 8.499, 18.968], [9.517, 8.803, 17.709], [10.394, 4.314, 19.38], [5.171, 5.498, 19.632], [10.225, 8.852, 21.324], [3.867, 6.792, 21.374], [10.4, 7.295, 16.823], [4.315, 1.333, 18.09], [6.151, 9.559, 23.663], [6.062, 5.972, 16.138], [5.686, 8.434, 19.984], [2.799, 1.624, 19.339], [0.246, 9.32, 19.343], [0.413, 7.065, 14.999], [8.614, 1.106, 16.536], [1.682, 5.225, 14.955], [7.9, 3.316, 22.771], [6.641, 4.44, 14.877], [6.431, -0.059, 21.359], [2.015, 5.394, 20.332], [7.095, 1.507, 15.31], [6.661, 1.754, 23.254], [9.292, 5.048, 22.783], [3.817, -0.057, 21.41], [4.019, 5.03, 23.295], [1.316, 0.378, 18.509], [2.693, 0.138, 23.056], [5.617, 1.418, 19.562], [4.802, 0.316, 13.948], [5.793, 5.561, 13.084], [9.156, 3.251, 12.998], [4.219, 5.213, 15.136], [3.771, 8.678, 16.887], [1.418, 2.645, 17.448], [8.247, 9.57, 16.375], [9.715, 5.2, 12.234], [8.756, 3.858, 15.232], [5.422, -0.376, 17.654], [2.828, 4.783, 18.051], [9.894, 2.066, 15.377], [1.116, 0.663, 14.659], [10.557, 8.784, 14.225], [9.845, 8.898, 12.187], [5.202, 2.454, 14.734], [9.498, 0.558, 12.936], [2.901, 2.492, 14.733], [6.903, 9.595, 14.465]]}, "run_times": ["melt and quench of 2 cells with the learned potential PET-MAD, 64 runs (163 atoms): 2,223 to 6,086 s each on 4 vCPUs (AMD EPYC, Intel Xeon).", "r²SCAN relaxation, 128 runs (163 atoms): 107 to 1,267 s each on 16 vCPUs (AMD EPYC, Intel Xeon).", "HSE06 single point, 4 runs (163 atoms): 440 to 743 s each on 16 vCPUs (AMD EPYC)."]}